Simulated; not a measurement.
{"material": "amorphous Si₉₀O₁₀ at 2.385 g/cm³", "nominal_atomic_percent": {"O": 10.0, "Si": 90.0}, "how_its_cells_were_made": "Learned potentials (NEPs) cooled 6 melts of about 100 atoms (starting temperature 2200 to 2700 K) at 4.4 to 240 K/ps, at the stated density. Of several coolings of each, the amorphous one of lowest energy was annealed by the learned potential PET-MAD. The amorphous ones were 4 from NEP89 and 2 from the NEP fitted to PBEsol. VASP, in r²SCAN+rVV10 without spin, then relaxed each glass's atoms at 0 K. Springs hindered gas molecules from forming while it was hot. The density is an input. So fast a quench leaves far more dangling bonds than a real film has, and the composition may really crystallise or unmix.", "cell": "Number 1 of 6. One cell's values scatter about the glass's.", "atoms_in_the_cell": {"O": 10, "Si": 90}, "structure": {"method": "A learned potential's quench, last relaxed in r²SCAN+rVV10 by our DFT code.", "cubic_cell_side_angstrom": 12.323, "positions_angstrom": {"O": [[10.74, 3.79, 6.79], [4.31, 7.28, 10.17], [11.71, 6.58, 10.93], [0.49, 5.11, 9.07], [10.38, 4.54, 9.99], [1.96, 6.88, 11.05], [3.86, 6.77, 0.47], [0.47, 7.59, 0.84], [5.75, 8.53, 0.26], [0.86, 5.07, 0.27]], "Si": [[4.22, 4.22, 10.87], [4.27, 0.84, 6.26], [8.11, 2.64, 11.56], [4.44, 3.84, 8.59], [2.71, 1.3, 2.87], [0.61, 1.06, 6.02], [5.1, 8.65, 9.74], [6.89, 5.58, 1.08], [2.09, 5.36, 3.41], [7.39, 8.11, 9.51], [9.46, 0.29, 5.91], [3.25, 2.89, 0.13], [7.16, 9.38, 0.24], [6.83, 0.77, 11.2], [7.74, 2.84, 7.56], [2.95, 11.32, 2.37], [7.39, 11.67, 8.73], [2.59, 1.92, 5.11], [10.0, 10.36, 6.17], [11.4, 7.98, 3.92], [4.96, 6.97, 6.91], [0.47, 1.91, 8.23], [10.52, 4.63, 2.22], [1.14, 4.22, 7.84], [3.27, 4.16, 5.03], [9.14, 6.44, 1.18], [1.82, 4.24, 1.34], [5.82, 6.58, 4.8], [7.03, 9.62, 7.69], [4.21, 10.61, 10.5], [11.95, 6.76, 5.87], [10.29, 3.11, 10.82], [3.59, 10.85, 6.09], [8.97, 0.97, 8.08], [10.8, 9.31, 8.15], [7.23, 10.91, 2.03], [9.64, 3.23, 3.96], [4.7, 9.22, 7.49], [10.55, 7.04, 7.72], [7.9, 9.54, 5.57], [0.06, 4.26, 3.67], [8.73, 6.26, 6.52], [3.5, 6.4, 11.23], [4.53, 7.93, 3.39], [2.39, 0.86, 11.69], [0.88, 11.39, 11.85], [0.68, 8.35, 2.29], [5.2, 7.3, 1.22], [4.36, 10.22, 3.98], [6.56, 10.91, 4.22], [0.89, 9.52, 7.92], [6.55, 4.38, 11.37], [1.75, 7.54, 6.4], [0.76, 10.68, 1.8], [3.98, 1.55, 8.41], [11.14, 11.8, 10.94], [6.95, 6.4, 8.02], [6.69, 4.34, 8.99], [6.19, 2.22, 5.91], [11.39, 5.74, 9.55], [11.07, 2.83, 0.79], [7.93, 2.1, 2.95], [3.97, 11.59, 0.26], [11.84, 10.12, 4.78], [1.2, 11.04, 6.17], [12.06, 4.43, 5.98], [10.85, 1.29, 9.43], [5.56, 4.2, 4.62], [0.65, 6.54, 11.95], [0.64, 2.44, 2.24], [9.35, 8.13, 2.82], [7.99, 7.45, 4.66], [3.19, 5.3, 7.12], [11.34, 11.66, 3.12], [6.28, 3.7, 2.48], [9.5, 11.79, 0.2], [2.29, 7.61, 3.9], [11.07, 1.3, 4.52], [4.7, 2.15, 1.76], [9.12, 1.58, 1.07], [5.93, 0.29, 0.97], [7.93, 10.9, 10.94], [5.37, 0.15, 9.53], [8.88, 8.06, 11.54], [7.45, 0.68, 4.7], [2.09, 0.7, 9.38], [1.95, 10.68, 9.78], [10.03, 9.82, 10.31], [9.21, 4.01, 6.16], [9.5, 10.5, 2.17]]}}, "density": {"method": "It's an input.", "g_per_cm3": 2.39}, "pressure": {"method": "The static pressure at that density, in r²SCAN+rVV10 by our DFT code.", "known_error": "It was within 1.5 GPa of VASP's in 19 films. It depends on the quench, and isn't a prediction of a deposited film's stress.", "gpa": 1.2}, "thermal_conductivity": {"method": "Calculated by the harmonic theory of Allen and Feldman, in r²SCAN+rVV10 without spin, by our plane-wave PAW DFT code. That relaxed the cell's atoms again at its volume, to 0.003 eV/Å, and found its force constants by perturbation theory, at 500 eV and the k-point (¼, ¼, ¼). They were interpolated to 4×4×4 wavevectors. The long-ranged forces of the Born charges are left out in this cell, where the filled and empty levels at that k-point, which may be a defect's, lie within 0.5 eV, and the levels there are smeared by 0.05 eV. A mode's diffusivity sums its couplings to the others by the heat flux, and we gave that sum's delta function a Gaussian's standard deviation of 1.1 meV, which is four spacings of the lower half of the modes. The modes have Bose–Einstein statistics, and the structure is frozen at every temperature. Anharmonicity, the long free paths of sound waves, any electrons' heat and a film's interfaces are left out.", "known_error": "It failed its check, and can read far too low. For 17 films of silicon nitride, silicon and carbon at room temperature, it gave a median 0.7 of the measured value, and 0.4 to 1.0 for eight in ten. It told them apart no better than one constant does. Hydrogenated silicon came out at a third of the measured value, and a bulk diamond-like carbon at under a tenth. Three carbon films read 0.8 to 1.5 at room temperature, and 0.4 to 0.9 at 100 K.", "cautions": ["Some of these results are doubtful; see the notes after them."], "at_300_k_w_per_m_k": 0.76, "along_x_y_and_z_at_300_k_w_per_m_k": [0.72, 0.752, 0.808], "by_temperature_w_per_m_k": {"100 K": 0.458, "150 K": 0.601, "200 K": 0.682, "250 K": 0.73, "300 K": 0.76, "400 K": 0.793, "500 K": 0.81, "600 K": 0.819}, "notes_on_the_results": {"cautions": ["In this cell, halving or doubling the Gaussian changes the value at 100 K by 16%."]}}, "run_times": ["r²SCAN+rVV10 relaxation, perturbation theory and Allen–Feldman sums in our DFT code (100 atoms): 1,505 s on 16 vCPUs (AMD EPYC)."]}